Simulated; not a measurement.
{"formula": "LaCuAl3", "space_group": "I4mm", "property": "electron–phonon coupling and superconductivity", "method": {"name": "Harmonic phonons and their coupling to the electrons by linear response in r²SCAN, without spin–orbit coupling, and then the isotropic Eliashberg equations, with an assumed μ* of 0.13, the conventional value (arXiv:cond-mat/9604124), which we take at the phonons' root mean square energy", "program": "dft", "known_error": "In our tests on 39 superconductors it gave 0.3 to 5.5 times the measured transition temperature, and typically 1.3 times, on 20 its λ was typically 1.5 times the value inferred from experiment, and a few metals that hardly superconduct, or don't, got transitions of up to 12 K."}, "notes": ["The mesh of phonons stands for a supercell 12 Å wide. The electrons' smearing of 0.4 eV, with which the phonons were calculated, can hide a weak charge-density wave. For the sums over the Fermi surface, the phonons and their coupling were interpolated onto a much denser mesh.", "A transition temperature of zero means that none was found down to 0.1 K."], "structure": {"cell": {"a": 4.286, "c": 10.669}, "sites": [["La", "2a", 0, 0, 0], ["Cu", "2a", 0, 0, 0.3655], ["Al", "2a", 0, 0, 0.5937], ["Al", "4b", 0, 0.5, 0.25]], "relaxed_in": "r²SCAN", "starting_structure": "a calculated one from the Materials Project"}, "values": {"electron_phonon_coupling_lambda": 0.24, "lambda_by_the_element_that_moves": {"La": 0.07, "Cu": 0.05, "Al": 0.12}, "three_lowest_branches_share_of_lambda_percent": 31, "most_strongly_coupled_share_of_the_zone_that_gives_half_of_lambda_percent": 38, "superconducting_temperature_K": 0.0, "superconducting_temperature_at_other_mu_star_K": {"0.10": 0, "0.16": 0}, "superconducting_temperature_anisotropic_K": 0.0, "sommerfeld_coefficient_with_phonon_enhancement_mJ_per_K2_per_mol_of_formula_units": 4.1, "states_of_both_spins_at_fermi_level_per_eV_per_atom": 0.28, "plasma_energy_eV": 4.3, "root_mean_square_fermi_speed_1e6_m_per_s": 0.71, "coupling_weighted_logarithmic_mean_phonon_energy_meV": 19, "coupling_weighted_root_mean_square_phonon_energy_meV": 24, "lambda_times_mean_square_phonon_energy_meV2": 130, "phonon_energy_below_which_half_of_lambda_lies_meV": 17, "highest_phonon_energy_meV": 42}, "ground_state": {"method": "r²SCAN", "program": "dft", "energy_above_hull_meV_per_atom": 0, "magnetic_order": "none"}, "notes_on_the_results": {"notes": ["With an eighth of the points on the mesh for the Fermi surface, λ comes out within 1%. The full mesh's density of states is within 3% of the converged one. The phonons' own mesh wasn't refined. At q = (0.5, 0, 0.5) in the reciprocal axes of the cell that is given, where a distortion would double the primitive cell, the phonons are merely interpolated, so an instability there could be missed."]}, "run_times": {"this_property": ["r²SCAN single point, 2 runs (5 atoms): 6 s (128 k-points) and 9 s (864 k-points) on 4 vCPUs (AMD EPYC).", "r²SCAN relaxation (5 atoms, 400 k-points, 4 steps): 10 s on 4 vCPUs (AMD EPYC).", "r²SCAN DFPT electron–phonon coupling with its ground state, Boltzmann resistivity and Eliashberg equations (5 atoms, 432 k-points, 16-point q-mesh, 8,192-point fine k- and q-mesh): 38 min on 16 vCPUs (AMD EPYC).", "Together these used 10 vCPU-hours."]}}